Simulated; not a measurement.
{"formula": "Cs3ScPu2Se6", "space_group": "C2/m", "property": "band gap", "method": {"name": "HSE06, without phonons or spin–orbit coupling", "program": "dft", "known_error": "We have no test on such magnets, and in our tests on four magnetic dioxides of actinides HSE06 missed the measured gap by 0.3 eV on average."}, "notes": ["The least direct gap is taken within one spin.", "Spin–orbit coupling, which is left out, splits a partly filled f shell, and may change this gap markedly.", "Coordinates of k are in the reciprocal axes of the conventional cell.", "The remaining notes are on the crystal's structure and ground state.", "A partly filled 5f shell has several states in r²SCAN, and a calculation can end in one that is up to 0.1 eV per atom above the lowest, with another gap and another ranking of the magnetic orders.", "r²SCAN puts the filled 5f levels of plutonium too high and the empty ones too low, so the real gap may be much wider than r²SCAN's.", "r²SCAN+rVV10 can choose the wrong magnetic order, or give one to a crystal that really has none."], "caution": "The crystal's structure or ground state is in some doubt; see the notes after the results.", "values": {"band_gap_eV": 1.98, "gap_type": "indirect", "valence_top_at": "Γ", "conduction_bottom_at": "zone-boundary point k = (0, 1, 0)", "least_direct_gap_eV": 2.44, "least_direct_gap_at": "zone-boundary point k = (0.5, 0.5, −0.5)", "band_gap_with_spin_orbit_eV": null}, "structure": {"cell": {"a": 7.296, "b": 12.758, "c": 8.622, "beta": 106.57}, "sites": [["Cs", "2a", 0, 0, 0], ["Cs", "4g", 0, 0.3296, 0], ["Sc", "2d", 0, 0.5, 0.5], ["Pu", "4h", 0, 0.1662, 0.5], ["Se", "4i", 0.2451, 0, 0.6859], ["Se", "8j", 0.2189, 0.3421, 0.6835]], "relaxed_in": "r²SCAN+rVV10", "starting_structure": "a calculated one from the Alexandria database"}, "ground_state": {"method": "r²SCAN+rVV10", "program": "dft", "energy_above_hull_meV_per_atom": 12, "band_gap_eV": 0.62, "band_gap_with_spin_orbit_eV": 0.63, "magnetic_order": "ferromagnetic", "kind_of_order_is_decided_in_this_method": false}, "notes_on_the_results": {"notes": ["Both edges belong to the majority spin.", "HSE06 with spin–orbit coupling isn't set up here for magnets. The change that the coupling makes in r²SCAN+rVV10 would leave a gap of 1.99 eV, but what it does to this partly filled shell there needn't hold in HSE06.", "The remaining notes are on the crystal's structure and ground state.", "The ground state's moments on plutonium are the spins alone, without the orbital moments that spin–orbit coupling brings. The real moments on plutonium, and their order, may be quite different, or they may vanish.", "The magnetic order is undecided, since the lowest states are too close to rank with confidence.", "The gap depends on the order: in r²SCAN+rVV10 and on the same k-points, another state, with opposed spins and no net moment, has a gap that is 0.26 eV wider."]}, "run_times": {"this_property": ["HSE06 single point with band energies, with its SCF unconverged, 2 runs (12 atoms, 3×3×3 k-mesh, bands at 5 k-points, spin-polarised): 4.1 to 4.3 min each on 16 vCPUs (Intel Xeon).", "PBEsol+U single point, 2 runs (12 atoms, 8 k-points, spin-polarised): 29 to 53 s each on 4 vCPUs (Intel Xeon).", "PBEsol+U search for the lowest filling of the orbitals (12 atoms, 8 k-points, spin-polarised, light settings): 6.1 min on 4 vCPUs (Intel Xeon).", "HSE06 single point with band energies (12 atoms, 3×3×3 k-mesh, bands at 5 k-points, spin-polarised): 18 min on 16 vCPUs (Intel Xeon).", "Together these used 7.5 vCPU-hours."]}}